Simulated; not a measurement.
{"formula": "Cs2SiS3", "space_group": "C2/m", "property": "Seebeck coefficient against doping and temperature", "of": {"carriers": "holes"}, "method": {"name": "Boltzmann equation at a constant relaxation time, on HSE06's bands with spin–orbit coupling, as our own script fitted them to its levels and r²SCAN's", "program": "The DFT code and BoltzTraP2 26.3.1", "known_error": "In our only tests with gaps over 1 eV in r²SCAN, on three oxides and TiCoSb, whose gaps reach 2.2 eV, it fell short of all 14 measured coefficients, typically by a third. Our checks add no k-points between the lines that a note describes, so a value can occasionally be off by several times what they show, above all where many bands cross near an edge, as in a supercell."}, "notes": ["Each mass is that of one parabolic band with as many holes and the same conductivity or Seebeck coefficient.", "The values without an axis are for grains of all orientations side by side. In so low a symmetry the axes are the conductivity's principal ones, which are found anew at each doping and temperature.", "While one sign of carrier conducts, the coefficient depends on how the relaxation time changes with energy, and not on its length. The second set of values has scattering in proportion to the density of states, which in doped crystals missed measurements by more, nearly always falling short, and sometimes had the wrong sign.", "Doping only moves the Fermi level in the static crystal's bands, which is crude at 10²¹ per cm³. Phonon drag and polarons are left out, and whether the crystal can be so doped or so heated isn't calculated.", "The remaining notes are on the crystal's structure and ground state.", "The gap in r²SCAN+rVV10 is typically 20 to 30% too narrow, by our tests."], "caution": "Some of these results are doubtful; see the notes after them.", "values": {"net_doping_per_cm3": [1e+18, 1e+19, 1e+20, 1e+21], "seebeck_coefficient_microvolt_per_K": {"300 K": [706, 507, 311, 122], "600 K": [769, 571, 373, 175], "900 K": [803, 604, 406, 208]}, "seebeck_coefficient_with_scattering_by_density_of_states_microvolt_per_K": {"300 K": [614, 416, 224, 77], "600 K": [739, 541, 345, 166], "900 K": [797, 598, 401, 211]}, "seebeck_coefficient_by_axis_microvolt_per_K": {"best conducting": {"300 K": [711, 512, 314, 112], "600 K": [794, 595, 397, 204], "900 K": [828, 630, 431, 234]}, "second": {"300 K": [708, 510, 315, 140], "600 K": [749, 551, 352, 147], "900 K": [769, 571, 372, 168]}, "third": {"300 K": [687, 489, 293, 107], "600 K": [751, 552, 354, 156], "900 K": [796, 598, 400, 205]}}, "conductivity_over_relaxation_time_1e18_per_ohm_m_s": {"300 K": [0.0051, 0.051, 0.5, 3.8], "600 K": [0.0029, 0.029, 0.28, 2.5], "900 K": [0.0021, 0.021, 0.21, 1.9]}, "conductivity_over_relaxation_time_by_axis_1e18_per_ohm_m_s": {"best conducting": {"300 K": [0.0066, 0.066, 0.65, 5.1], "600 K": [0.0039, 0.039, 0.38, 3.5], "900 K": [0.0032, 0.032, 0.32, 3.0]}, "second": {"300 K": [0.0061, 0.061, 0.59, 4.5], "600 K": [0.0035, 0.035, 0.34, 2.9], "900 K": [0.0022, 0.022, 0.22, 1.9]}, "third": {"300 K": [0.0027, 0.027, 0.26, 1.8], "600 K": [0.0013, 0.013, 0.13, 1.0], "900 K": [0.00089, 0.0089, 0.088, 0.78]}}, "fermi_level_below_the_valence_band_top_eV": {"300 K": [-0.15, -0.09, -0.03, 0.04], "600 K": [-0.37, -0.25, -0.13, 0.0], "900 K": [-0.6, -0.42, -0.24, -0.05]}, "conductivity_mass_in_electron_masses": {"300 K": [5.5, 5.5, 5.7, 7.4], "600 K": [9.8, 9.8, 9.9, 11], "900 K": [13, 13, 13, 15]}, "seebeck_mass_in_electron_masses": {"300 K": [5.2, 5.2, 5.2, 4.6], "600 K": [4.2, 4.2, 4.2, 3.9], "900 K": [3.7, 3.7, 3.6, 3.4]}, "highest_power_factor_over_relaxation_time_1e10_W_per_m_K2_s": {"300 K": 6.9, "600 K": 7.7, "900 K": 8.2}, "doping_at_that_power_factor_per_cm3": {"300 K": 4e+20, "600 K": 8e+20, "900 K": 1e+21}, "seebeck_coefficient_at_that_power_factor_microvolt_per_K": {"300 K": 190, "600 K": 195, "900 K": 208}, "gap_of_these_bands_eV": 4.07}, "structure": {"cell": {"a": 13.57, "b": 7.123, "c": 9.83, "beta": 124.89}, "sites": [["Cs", "4i", 0.0782, 0, 0.3569], ["Cs", "4i", 0.2979, 0, 0.1865], ["Si", "4i", 0.3881, 0, 0.8252], ["S", "4g", 0, 0.2734, 0], ["S", "4i", 0.2186, 0, 0.7796], ["S", "4i", 0.392, 0, 0.6174]], "relaxed_in": "r²SCAN+rVV10", "starting_structure": "a calculated one from the Materials Project"}, "ground_state": {"method": "r²SCAN+rVV10", "program": "dft", "energy_above_hull_meV_per_atom": 0, "magnetic_order": "none"}, "notes_on_the_results": {"notes": ["The holes are so heavy that they may hop rather than move in bands, which the calculation assumes.", "The bands are r²SCAN's, corrected by a fit to HSE06's own levels at 39 k-points. Near the edges the fit misses a point that is left out of it by about 3 meV, on average.", "The bands have a gap of 4.07 eV, against a gap of 3.43 eV in r²SCAN with spin–orbit coupling.", "Within 0.3 eV of their top, the valence bands have maxima at Γ (one valley), at the zone-boundary point k = (1, 0, −0.5) (one valley, 0.03 eV lower) and at the zone-boundary point k = (0, 0, 0.5) (one valley, 0.25 eV lower). Here k is in the reciprocal axes of the conventional cell. Valleys with a barrier of under 15 meV between them count as one. Where two bands cross, the interpolation can make the crossing look like a valley.", "The sums count the calculated bands' states within 1.2 eV of the band edges, with BoltzTraP2's limit on the Fermi function's argument (fd._FD_XMAX) set to 60. For the second set, our script finds the mean squared velocity at each energy in bins of 0.005 meV, on up to eight randomly shifted k-meshes.", "BoltzTraP2 interpolated the bands from 321 k-points that symmetry leaves distinct, and misses further points near the edges by about 2 meV. The crystal's lattice planes lie up to 8.1 Å apart, so each k-point near a band edge was put on a line of 16 across the zone, at right angles to those planes. As a check, the sums were repeated with lines of half as many, and with a Fourier series that is smoother from one line to the next, each time with other random shifts. That changes the given tables of Seebeck coefficients and conductivities by 2% or less, with a coefficient's size taken as at least 86 μV/K and at most 500.", "The highest power factor is sought among the dopings of 10¹⁷ to 10²¹ per cm³ that give the coefficient the carriers' own sign, and leave the Fermi level within 0.5 eV of the gap. At 900 K it is still rising at one of those limits."]}, "run_times": {"this_property": ["r²SCAN single point, 2 runs (12 atoms): 10 s (30 k-points) and 18 s (108 k-points) on 4 vCPUs (AMD EPYC).", "r²SCAN single point with band energies, 2 runs (12 atoms, 30 k-points): 7 s (bands at 48 k-points) and 9 s (bands at 73 k-points) on 16 vCPUs (AMD EPYC).", "r²SCAN+SOC single point with band energies, 4 runs (12 atoms, 30 k-points): from 6 s (bands at 7 k-points) to 2.6 min (bands at 104 k-points) on 16 vCPUs, summing to 3.3 min.", "Gaussian-process model of a hybrid's correction to the bands, 3 runs: 1 s each on 4 vCPUs (AMD EPYC), summing to 3 s.", "HSE06+SOC single point with band energies, 2 runs (12 atoms, 16 k-points, light settings): 2.4 min (bands at 14 k-points) and 4.6 min (bands at 18 k-points) on 16 vCPUs (Intel Xeon).", "r²SCAN+SOC single point with band energies, 2 runs (12 atoms, 30 k-points, bands at 110 k-points): 76 to 77 s each on 16 vCPUs (Intel Xeon).", "BoltzTraP2, band interpolation and Boltzmann transport, 3 runs (12 atoms, 13 bands): from 19 s (165 irreducible k-points) to 25 s (321 irreducible k-points) on 4 vCPUs (Intel Xeon), summing to 67 s.", "BoltzTraP2, band interpolation and search for valleys (12 atoms, 13 bands, 107 irreducible k-points): 2 s on 4 vCPUs (Intel Xeon).", "Together these used 3.6 vCPU-hours."]}}